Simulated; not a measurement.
{"formula": "Ni5CuZn2", "space_group": "Pbam", "property": "magnetic ground state among collinear orders", "method": {"name": "r²SCAN", "program": "dft", "known_error": "On metals of V to Ni other than oxides and halides in our tests, it told rightly whether a magnet has a net moment or is an antiferromagnet in 82 of 96, made strong magnets' net moments 14% too large on average, and gave moments to 13 of 22 that have no magnetic order. Its competing phases and elements may have used any of our builds. Put on one zero, their energies agreed within 0.13 meV per atom in nine of ten, but about one magnetic run in fifty ended in another state."}, "notes": ["The moments are spins alone, and a site's is that within a sphere whose radius is about 0.4 of its atom's shortest bond.", "A label such as Ni1 counts that element's sites, in the structure's order.", "Moments that are too large can reverse the polarisation's sign, as they do in iron.", "In our tests r²SCAN made most magnetic metals' net moments too large, a few by over half. A weak moment can be several times too large, and even a large one may not be real."], "caution": "Some of these results are doubtful; see the notes after them.", "structure": {"cell": {"a": 4.993, "b": 9.981, "c": 3.576}, "sites": [["Ni", "2a", 0, 0, 0], ["Ni", "4g", 0.0072, 0.2479, 0], ["Ni", "4h", 0.2463, 0.6262, 0.5], ["Cu", "2c", 0, 0.5, 0], ["Zn", "4h", 0.2444, 0.8744, 0.5]], "relaxed_in": "r²SCAN", "starting_structure": "a calculated one from the Alexandria database"}, "values": {"magnetic_order": "ferromagnetic", "kind_of_order_is_decided_in_this_method": true, "net_moment_μB_per_formula_unit": 2.15, "magnetisation_T": 0.28, "site_moments_μB": {"Ni1": 0.47, "Ni2": 0.52, "Ni3": 0.43}, "spin_polarisation_at_fermi_level_percent": -64, "list_of_orders": [{"order": "parallel spins", "energy_meV_per_magnetic_atom": 0}, {"order": "spins opposed in none of the Ni2–Ni2 pairs at 2.50 Å and 1/3 of the Ni3–Ni3 pairs at 3.52 Å (0.5 μB on only 4/5 of the Ni)", "energy_meV_per_magnetic_atom": 15.6}, {"order": "spins opposed in none of the Ni2–Ni2 pairs at 2.50 Å and all of the Ni1–Ni1 pairs at 3.58 Å (0.3 μB on only 3/5 of the Ni)", "energy_meV_per_magnetic_atom": 30}]}, "ground_state": {"method": "r²SCAN", "program": "dft", "energy_above_hull_meV_per_atom": 32}, "notes_on_the_results": {"notes": ["By their coarse meshes of k-points, the list's energies can be several meV off.", "The polarisation is averaged over about 0.1 eV, and is negative since it favours the minority spin.", "This is the lowest state found from 26 collinear starts. The list's distances and energies, per Ni, are from rougher runs with fewer k-points, on the structure relaxed from parallel spins. With the two compared states relaxed and with the full k-points, the best other state lies 15.0 meV per Ni higher. The list leaves out further states, from +30 up."]}}